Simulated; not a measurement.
{"formula": "CaHfS3", "space_group": "Pnma", "property": "Bader charges", "method": {"name": "r²SCAN, with Bader's analysis of the density", "program": "our DFT code", "known_error": "In our tests on over 100 crystals, our DFT code's and VASP's mean charges of an element differed by 0.01 e in the median, and by about 0.3 e at most, in perchlorates, where our DFT code's match a calculation with all the electrons."}, "notes": ["A Bader charge is not an oxidation state: in a salt it's usually smaller, and in an alloy it also counts how the atoms share the space.", "Our own script averages the atoms' charges, and gives any maximum of the density on a bond between two like atoms of a non-metal or metalloid to those atoms.", "The values leave out spin–orbit coupling.", "The remaining notes are on the crystal's structure and ground state.", "The gap in r²SCAN is typically 20 to 30% too narrow, by our tests."], "values": {"mean_charges_e": {"Ca": 1.55, "Hf": 2.27, "S": -1.27}, "mean_basin_volumes_Å3": {"Ca": 13.5, "Hf": 12.2, "S": 27.9}}, "structure": {"cell": {"a": 6.999, "b": 9.562, "c": 6.533}, "sites": [["Ca", "4c", 0.0908, 0.25, 0.4681], ["Hf", "4a", 0, 0, 0], ["S", "4c", 0.4672, 0.25, 0.622], ["S", "8d", 0.1911, 0.5616, 0.6841]], "relaxed_in": "r²SCAN", "starting_structure": "a calculated one from the Materials Project"}, "ground_state": {"method": "r²SCAN", "program": "our DFT code", "energy_above_hull_meV_per_atom": 30, "magnetic_order": "none"}, "run_times": {"this_property": ["Our DFT code, r²SCAN single point with Bader charges (20 atoms, 96 k-points): 44 s on 4 vCPUs (AMD EPYC)."]}}